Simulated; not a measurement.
{"formula": "ScInO3", "space_group": "R-3", "property": "point defect", "of": {"defect": "interstitial Sc"}, "method": {"name": "HSE06 supercell at one k-point, with the atoms held where r²SCAN left them after a search in PBEsol, and corrected for its size", "program": "VASP 6.6.1, with our DFT code for the band gap and the permittivities, and pydefect 0.10.1 for the correction", "known_error": "This sort of defect wasn't checked systematically, but donors' levels deeper than 0.1 eV were 0.3 eV from measured ones on average, and anion vacancies' 0.5 eV."}, "notes": ["Charges from +3 to +1 were calculated, in a supercell of 60 atoms whose images lie 9.6 Å apart. There, at one mean-value k-point, away from Γ, VASP relaxed nine defect structures with PBEsol, and then, with r²SCAN, the best at each charge that the defect held. A relaxation stops, often at its first step in the second functional, once it is predicted to gain under 4 meV more in the first or 8 meV in the second, and that gain is counted. One that runs out of steps may have up to 50 meV left. The size correction (after Kumagai and Oba) uses a static permittivity of 14.4 to 16.0 by axis.", "VASP then ran HSE06 on four of the defect's structures and on the perfect cell, with the atoms held. Those are the states that were stable in r²SCAN or might become so, with any other spin that lay lowest in PBEsol but that neither of the two could hold, and the hybrid hasn't tested any other charge. The valence-band top is the perfect cell's highest level, moved by r²SCAN's step from its k-point to the true top, and the gap of 4.9 eV is HSE06's by our DFT code.", "Where Sc has a partly filled d or f shell, its levels are less sure, since its structures and spins come from semilocal functionals, and a hybrid too can misplace such a shell.", "Each charge's spin was chosen at a k-point that splits degenerate levels, and in PBEsol unless another came close there, so a higher one may be the true one. Only its likeliest places were calculated, so a lower one may have been missed. Only the nearest neighbours are listed, so longer bonds may be left out.", "The remaining notes are on the crystal's structure and ground state.", "The gap in r²SCAN is typically 20 to 30% too narrow, by our tests."], "caution": "Some of these results are doubtful; see the notes after them.", "structure": {"cell": {"a": 5.418, "c": 14.408}, "sites": [["Sc", "6c", 0, 0, 0.1455], ["In", "6c", 0, 0, 0.3579], ["O", "18f", 0.0082, 0.3029, 0.7519]], "relaxed_in": "r²SCAN", "starting_structure": "a calculated one from the Open Quantum Materials Database"}, "values": {"host_band_gap_eV": 4.88, "stable_charges": [3, 2, 1, 0], "further_charges_may_be_stable": true, "transition_levels": [{"charges": "+3/+2", "above_valence_band_eV": 3.99, "below_conduction_band_eV": 0.88}, {"charges": "+2/+1", "above_valence_band_eV": 4.6, "below_conduction_band_eV": 0.27}, {"charges": "+1/0", "above_valence_band_eV": null, "below_conduction_band_eV": null}]}, "ground_state": {"method": "r²SCAN", "program": "our DFT code", "energy_above_hull_meV_per_atom": 37, "magnetic_order": "none"}, "notes_on_the_results": {"notes": ["As the Fermi level rises through the gap, the defect's charge goes from +3 to +2, then +1, then 0. (+3/+2) lies 3.99 eV above the valence-band top and 0.88 eV below the conduction-band bottom. (+2/+1) lies 4.60 eV above the valence-band top and 0.27 eV below the conduction-band bottom. (+1/0) isn't settled: at a charge of 0, its electron might trap itself in so polar a crystal, and no distortion that would trap it was calculated. It isn't known whether the defect can turn negative.", "Counting from the valence-band top, the study from r²SCAN's energies, in the same gap, has (+3/+2) at 3.86 eV; (+2/+1) at 4.63 eV; (+1/0) not settled.", "At a charge of +3, it has 6 O at 2.10 Å. At a charge of +2, with one unpaired electron and 56% of the atoms' spin on one Sc, it has 6 O at 2.16 Å and 2 Sc at 2.50 Å. At a charge of +1, it has 6 O at 2.15 to 2.27 Å and 2 In at 2.49 to 2.62 Å, and one In atom has moved 0.7 Å away from it.", "HSE06 often makes so wide a gap too narrow, by a few tenths of an eV or, in the widest, by over 2 eV, so levels may lie further from one edge or both than is given, and one just inside the true gap may be missed."]}, "run_times": {"this_property": ["Our DFT code, r²SCAN single point (10 atoms, 98 k-points): 6 s on 4 vCPUs (Intel Xeon 6975P-C).", "Our DFT code, HSE06 single point with band energies (10 atoms, 50 k-points, bands at 2 k-points): 25 s on 16 vCPUs (AMD EPYC).", "Our DFT code, r²SCAN single point with band energies (10 atoms, 196 k-points, bands at 4 k-points): 4 s on 4 vCPUs (AMD EPYC 9R45).", "Our DFT code, r²SCAN DFPT Γ-point phonons, permittivity and Born charges with their ground state (10 atoms, 98 k-points, further k-points of its own for the field's response): 34 s on 4 vCPUs (Intel Xeon Platinum 8488C).", "pydefect, finite-size charge corrections, 17 runs: 2 to 3 s each on 4 vCPUs (AMD EPYC), summing to 39 s.", "Its runs, timed or not, include those on the perfect crystal, and the semilocal search for the defect's structures."]}}